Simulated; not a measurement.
{"formula": "Ca5YPt6", "space_group": "Cmmm", "property": "Bader charges", "method": {"name": "r²SCAN, with Bader's analysis of the density", "program": "our DFT code", "known_error": "In our tests on over 100 crystals, our DFT code's and VASP's mean charges of an element differed by 0.01 e in the median, and by about 0.3 e at most, in perchlorates, where our DFT code's match a calculation with all the electrons."}, "notes": ["A Bader charge is not an oxidation state: in a salt it's usually smaller, and in an alloy it also counts how the atoms share the space.", "Our own script averages the atoms' charges, and gives any maximum of the density on a bond between two like atoms of a non-metal or metalloid to those atoms.", "Electrons between the atoms, as in an electride, count as an atom's unless the density has a maximum there.", "The values leave out spin–orbit coupling."], "structure": {"cell": {"a": 4.904, "b": 14.717, "c": 6.954}, "sites": [["Ca", "2a", 0, 0, 0], ["Ca", "4i", 0, 0.3337, 0], ["Ca", "4j", 0, 0.3292, 0.5], ["Y", "2d", 0, 0, 0.5], ["Pt", "4l", 0, 0.5, 0.2645], ["Pt", "8n", 0, 0.1612, 0.2523]], "relaxed_in": "r²SCAN", "starting_structure": "a calculated one from the Alexandria database"}, "values": {"mean_charges_e": {"Ca": 1.37, "Y": 1.78, "Pt": -1.44}, "mean_basin_volumes_Å3": {"Ca": 12.6, "Y": 14.0, "Pt": 29.0}}, "ground_state": {"method": "r²SCAN", "program": "our DFT code", "energy_above_hull_meV_per_atom": 27, "magnetic_order": "none"}, "run_times": {"this_property": ["Our DFT code, r²SCAN single point with Bader charges (12 atoms, 360 k-points): 13 s on 16 vCPUs (AMD EPYC)."]}}